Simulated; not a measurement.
{"formula": "ZrPO4", "space_group": "Cm", "property": "relaxed structure and formation energy", "method": {"name": "r²SCAN", "program": "dft", "known_error": "On oxides and halides in our tests, it missed measured formation enthalpies by 0.07 eV per atom and volumes by 1% on average. Its competing phases and elements may have used any of our builds. Put on one zero, their energies agreed within 0.13 meV per atom in nine of ten, but about one magnetic run in fifty ended in another state."}, "notes": ["A learned potential took the relaxation's first steps, and DFT finished it. No distortion of lower symmetry was looked for, except any that an order of spins or orbitals brings, so the crystal may be unstable against one.", "The hull is built from a list of measured and predicted phases of these elements, in the same method. Most of those were relaxed by a learned potential and then loosely by DFT, which in a few left the potential's cell as it was.", "In our tests the cohesive energies of 22 transition metals missed by 0.4 eV per atom on average, and a compound carries its elements' errors in proportion.", "A label such as Zr1 counts that element's sites, in the structure's order.", "The formation energy is relative to ω-Zr (lower in r²SCAN than its usual form), black P (measured enthalpies usually start from red P or else from white P, which lies higher) and O₂ molecules.", "Our list of phases has no other structure of this formula, so none was compared.", "The gap in r²SCAN is typically 20 to 30% too narrow, by our tests."], "structure": {"cell": {"a": 8.565, "b": 6.599, "c": 6.185, "beta": 109.15}, "sites": [["Zr", "2a", 0, 0, 0], ["Zr", "2a", 0.4733, 0, 0.2311], ["P", "2a", 0.5508, 0, 0.7903], ["P", "2a", 0.9175, 0, 0.429], ["O", "2a", 0.0234, 0, 0.6782], ["O", "2a", 0.239, 0, 0.1656], ["O", "2a", 0.7348, 0, 0.3938], ["O", "2a", 0.7423, 0, 0.8785], ["O", "4b", -0.0001, 0.3249, 0.943], ["O", "4b", 0.4681, 0.3206, 0.3028]], "relaxed_in": "r²SCAN", "before_relaxation": {"source": "a calculated one from the Alexandria database", "space_group": "Cm", "cell": {"a": 8.664, "b": 6.67, "c": 6.266, "beta": 108.86}, "sites": [["Zr", "2a", 0, 0, 0], ["Zr", "2a", 0.4742, 0, 0.2303], ["P", "2a", 0.5526, 0, 0.7921], ["P", "2a", 0.9167, 0, 0.4288], ["O", "2a", 0.0207, 0, 0.6767], ["O", "2a", 0.2393, 0, 0.1631], ["O", "2a", 0.7347, 0, 0.3937], ["O", "2a", 0.743, 0, 0.8796], ["O", "4b", 0.0009, 0.3252, 0.9449], ["O", "4b", 0.4684, 0.321, 0.3037]]}}, "values": {"formation_energy_eV_per_atom": -2.95, "energy_above_hull_meV_per_atom": 101, "cohesive_energy_eV_per_atom": 6.36, "band_gap_eV": 3.81, "gap_is_direct": false, "least_direct_gap_eV": 3.87, "density_g_per_cm3": 3.74, "volume_Å3_per_atom": 13.76, "magnetic_order": "none", "dimensions_of_bonding": 3, "is_polar": true, "nearest_neighbours_Å": {"P–O": 1.51, "Zr–O": 1.91}, "neighbours": {"Zr1": "7 O at 1.97 to 2.31 Å [ZrO₇ pentagonal bipyramid]", "Zr2": "6 O at 1.91 to 2.20 Å", "P1": "3 O (1 at 1.55 and 2 at 1.64 Å)", "P2": "4 O (2 at 1.51 and 2 at 1.56 Å)", "O1, O3 and O4": "1 P at 1.51 to 1.55 Å and 1 Zr at 2.06 to 2.13 Å (P–O–Zr 140 to 180°)", "O2": "2 Zr at 1.91 and 1.97 Å (162° apart)", "O5 and O6": "1 P at 1.56 to 1.64 Å and 2 Zr at 2.17 to 2.31 Å"}, "shortest_distances_of_other_pairs_Å": {"Zr–Zr": 3.63}, "lowest_mixture_of_other_formulas": [{"formula": "Zr2O(PO4)2", "space_group": "Cmce", "share_of_atoms": 0.867, "formation_energy_eV_per_atom": -3.089, "structure_is_from": "the Materials Project"}, {"formula": "ZrO2", "space_group": "P2_1/c", "share_of_atoms": 0.1, "formation_energy_eV_per_atom": -3.742, "structure_is_from": "the Materials Project"}, {"formula": "P", "share_of_atoms": 0.033}], "energy_above_that_mixture_meV_per_atom": 101}, "notes_on_the_results": {"notes": ["Through its 7 O, Zr1 shares edges with 2 Zr and 1 P, and corners with 1 Zr and 4 P. Through its 6 O, Zr2 shares edges with 2 Zr and 1 P, and corners with 1 Zr (Zr–O–Zr 162°) and 3 P. Through its 3 O, P1 shares an edge with 1 Zr, and corners with 3 Zr. Through its 4 O, P2 shares an edge with 1 Zr, and corners with 4 Zr.", "No moments survive from a start with parallel spins.", "The band gap is indirect, from a point near k = (0, 0.4, 0.5) to the zone-boundary point k = (0.5, 0.5, −0.5). The least direct gap lies at the zone-boundary point k = (0.5, 0.5, −0.5). Here k is in the reciprocal axes of the conventional cell."]}, "run_times": {"relaxation_and_ground_state": ["The learned potential PET-MAD, first guess at the structure, which DFT may not use (12 atoms): 15 s on 4 vCPUs (AMD EPYC).", "r²SCAN single point, 2 runs (12 atoms): 15 s (60 k-points, spin-polarised) and 23 s (245 k-points) on 4 vCPUs (AMD EPYC).", "r²SCAN relaxation (12 atoms, 60 k-points, 7 steps): 19 s on 4 vCPUs (AMD EPYC).", "r²SCAN single point with band energies (12 atoms, 60 k-points, bands at 116 k-points): 9 s on 16 vCPUs (AMD EPYC).", "r²SCAN single point with band energies, 2 runs (12 atoms, 60 k-points): 11 s (bands at 16 k-points) and 15 s (bands at 29 k-points) on 4 vCPUs (AMD EPYC).", "Together these used 8.9 vCPU-minutes."]}}